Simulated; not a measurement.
{"material": "amorphous SiO₂/largely crystalline HfO₂ with an oxide layer of 75% Be and 25% Li", "family": "dipole layers between amorphous silica and largely crystalline hafnia", "design": {"dopant": "Li", "codopant": "Be", "share": 75}, "added_cations_1e14_per_cm2": {"Be": 5.44, "Li": 1.81}, "method": "Learned potentials made this structure. NEP89 quenched the two films, and PET-MAD relaxed them, and then, with every mass set to 25 u, melted the middle of the stack at 5000 K, held it at 3200 K for 4.5 ps, cooled it to 1400 K in 9 ps and then to 100 K, and relaxed it. r²SCAN at 500 eV (PAW, Γ point, dipole correction) then relaxed it for up to 12 steps, towards 0.12 eV/Å. Atoms tagged 0 stayed where the potentials put them, and those tagged 2 moved as one body. The undoped stacks' and crystalline oxides' values were calculated beforehand in the DFT code, with the same PAW files. A threshold shift is the vacuum step of a blank, which is the same stack with a layer of HfO₂, less this stack's.", "check_against_measurements": "This method missed its check: for six elements, differences between mean shifts were 0.32 V off, where 0.25 was allowed and predicting no change gives 0.44. That supports a large change's direction, and not its size. The other quantities are unchecked. No measured shift was compared for Be. No measured shift was compared for Li.", "limits": "There is no silicon channel, gate metal or fixed charge, and the layer was put at the interface by hand. The potentials have no explicit long-range electrostatics. PET-MAD's energies favour large dipoles more than r²SCAN's do, so it probably exaggerates differences between layers. The slab's free faces can set its gap. The melt's height is fixed by an assumed volume for each oxide, which the added thickness mostly repeats.", "note": "This is one small glass. Its step scatters from glass to glass by 0.6 to 1.2 V, depending on the layer, so only the mean of many is a prediction. A state's shares are as the DFT code divides it among the atoms, and another division would give other shares.", "zero_of_the_shifts": "The blank only adds HfO₂ to HfO₂, which should shift nothing, yet its vacuum step lies 0.26 ± 0.05 V from that of the stack with no layer, for an unknown cause. So the zero of these shifts is unsure by about that much, and those from the blank were mostly more negative than the measured ones. This layer's mean shift is negative from the blank and positive from the stack with no layer, so the calculation doesn't show which way it moves a threshold.", "threshold_shift_of_all_cells_V": {"mean": -0.21, "standard_error": 0.079, "cells": 128, "mean_from_the_stack_with_no_layer": 0.055}, "r2SCAN": {"vacuum_step_hafnia_less_silica_eV": -1.528, "slab_gap_eV": 4.219, "highest_filled_state_shares": {"O": 0.94, "Si": 0.04, "Hf": 0.01, "Li": 0.0, "Be": 0.02}, "lowest_empty_state_shares": {"O": 0.37, "Si": 0.0, "Hf": 0.62, "Li": 0.0, "Be": 0.0}, "threshold_shift_V": -0.329, "largest_force_left_eV_per_angstrom": 0.106, "dopants": {"Be": {"effective_coordination_number": 3.02, "oxygen_bond_angstrom": 1.569, "share_of_its_oxygens_on_Si": 0.44, "share_of_its_oxygens_on_Hf": 0.56}, "Li": {"effective_coordination_number": 3.92, "oxygen_bond_angstrom": 1.974, "share_of_its_oxygens_on_Si": 0.38, "share_of_its_oxygens_on_Hf": 0.88}}, "Si_O_Si_bridges": 41, "oxygens_on_one_Si": 14, "O_O_bonds": 0}, "structure_from_the_learned_potentials": {"cell_angstrom": [10.5, 10.5, 28.0], "elements": "O O Si O Si O O O O O Si Si O O O O O O O Si O O Si O O O O O Si O O O O Si O Si O Si O O Si O O O Si O O O Si O Si Si Si Si Si O O O O O O O O O Si Si Si Si O Si O Si Hf O O O Hf Hf O O O O O O Hf Hf O O O O O O O O O O O O O O O Hf Hf O O Hf Hf O O Hf Hf O O O Hf O O Hf Hf Hf O Hf O O O O O Hf O O Hf Hf O Hf O O O O Hf Hf O O Hf Hf Li O Li O Be O O Be O Be O O Be Be Be", "tags": "000100110111100000111011001101010000010101100100101111111100111110000000112212212121222121111221222222112111122221221122112121122211211112121112111111111111111", "positions_angstrom": [[3.497, 2.172, 6.485], [4.709, 10.22, 8.812], [0.591, 2.062, 8.847], [5.537, 0.648, 11.152], [2.102, 1.363, 6.495], [1.678, 7.81, 5.387], [0.751, 1.954, 10.457], [5.522, 4.298, 10.967], [9.574, 1.588, 8.503], [8.619, 0.586, 10.732], [6.881, 4.035, 9.948], [0.184, 5.392, 11.968], [8.051, 4.747, 10.778], [1.025, 2.388, 5.83], [9.637, 4.157, 6.578], [4.038, 8.484, 6.039], [7.383, 0.137, 8.454], [5.687, 0.768, 6.645], [4.478, 6.71, 11.159], [5.316, 5.649, 12.03], [0.059, 5.914, 10.394], [10.448, 8.305, 9.12], [4.621, 0.979, 9.791], [7.338, 2.553, 9.589], [1.365, 6.654, 7.768], [8.922, 6.267, 8.198], [8.39, 7.346, 10.499], [2.329, 7.625, 10.01], [2.509, 8.99, 6.145], [6.764, 6.313, 12.347], [2.26, 10.498, 5.62], [3.279, 1.049, 10.727], [4.19, 7.248, 8.416], [8.236, 1.189, 9.322], [9.948, 6.637, 5.852], [6.011, 10.142, 7.786], [7.526, 5.428, 6.158], [3.589, 6.606, 9.772], [5.747, 3.474, 6.56], [3.518, 9.857, 12.855], [4.978, 2.168, 7.099], [9.34, 6.054, 12.652], [10.481, 3.777, 12.095], [4.911, 2.234, 8.742], [9.001, 5.64, 6.707], [4.95, 5.291, 13.543], [5.216, 6.1, 6.52], [1.629, 1.094, 8.043], [0.41, 2.228, 12.005], [0.963, 3.523, 8.207], [5.365, 0.063, 15.861], [9.613, 6.946, 9.502], [4.166, 0.617, 12.092], [3.052, 2.896, 13.183], [8.154, 6.168, 11.578], [3.341, 5.051, 9.537], [3.041, 3.592, 14.622], [1.648, 2.01, 13.098], [6.573, 4.87, 8.613], [2.074, 9.091, 7.698], [10.009, 1.112, 12.838], [4.249, 1.786, 13.211], [8.562, 9.364, 15.625], [7.177, 7.938, 18.553], [7.506, 9.131, 14.354], [6.244, 4.941, 7.006], [4.938, 7.596, 7.048], [1.471, 7.997, 8.693], [6.199, 8.6, 7.32], [1.042, 6.544, 6.169], [1.518, 5.007, 5.885], [0.704, 3.779, 6.604], [0.694, 1.295, 17.211], [7.15, 6.016, 16.798], [6.347, 6.637, 20.798], [9.847, 4.114, 20.608], [6.254, 4.686, 18.082], [8.097, 5.521, 21.09], [8.092, 9.4, 22.544], [8.17, 5.412, 18.924], [6.347, 4.112, 20.606], [10.101, 10.09, 17.449], [2.846, 6.636, 20.799], [8.203, 9.594, 13.017], [4.596, 5.522, 21.09], [1.095, 0.274, 21.076], [8.1, 6.962, 22.61], [4.917, 3.07, 18.347], [9.846, 1.393, 20.79], [1.543, 0.249, 18.856], [7.878, 0.484, 18.953], [5.405, 4.564, 16.164], [4.374, 8.1, 18.759], [4.594, 9.401, 22.548], [4.596, 6.961, 22.613], [1.947, 8.144, 17.361], [6.343, 9.364, 20.594], [4.594, 4.148, 22.559], [9.846, 6.639, 20.788], [4.594, 1.706, 22.604], [9.846, 9.367, 20.592], [6.347, 8.111, 22.18], [3.809, 3.339, 16.449], [4.566, 0.415, 18.954], [2.846, 9.362, 20.594], [6.574, 5.697, 14.848], [10.02, 4.598, 18.484], [10.153, 1.957, 15.423], [7.417, 2.991, 17.449], [1.095, 5.522, 21.089], [9.846, 8.109, 22.175], [1.097, 4.148, 22.561], [1.096, 1.705, 22.607], [2.416, 2.254, 17.351], [2.846, 8.11, 22.181], [2.845, 1.388, 20.788], [9.366, 7.557, 17.408], [6.195, 1.475, 18.249], [9.846, 2.855, 22.188], [6.346, 2.854, 22.186], [1.191, 10.496, 15.293], [2.73, 9.197, 14.527], [8.095, 4.147, 22.562], [7.808, 4.206, 14.522], [2.844, 4.112, 20.605], [4.665, 5.599, 18.969], [1.186, 5.587, 18.96], [4.594, 0.272, 21.074], [1.091, 6.96, 22.61], [6.346, 1.389, 20.792], [8.797, 3.333, 15.94], [2.932, 6.43, 18.271], [8.095, 1.705, 22.608], [3.121, 9.634, 18.356], [10.097, 2.683, 18.054], [1.44, 5.886, 12.797], [5.162, 1.628, 16.214], [1.094, 9.4, 22.546], [0.121, 8.557, 16.26], [8.096, 0.275, 21.075], [6.388, 10.22, 17.091], [2.952, 5.19, 16.826], [8.196, 9.429, 17.705], [2.846, 2.854, 22.184], [3.156, 2.597, 19.212], [3.116, 7.319, 14.346], [3.433, 5.506, 14.631], [6.967, 7.628, 14.564], [8.826, 0.178, 12.154], [9.804, 4.849, 16.551], [6.127, 10.098, 14.54], [8.039, 6.766, 17.847], [3.134, 3.777, 11.873], [5.888, 8.216, 19.324], [0.85, 8.099, 14.449], [3.912, 9.816, 16.144], [3.806, 4.122, 10.595], [0.325, 1.065, 14.308], [1.693, 6.954, 13.795]]}, "structure_after_r2SCAN": {"cell_angstrom": [10.5, 10.5, 28.0], "elements": "O O Si O Si O O O O O Si Si O O O O O O O Si O O Si O O O O O Si O O O O Si O Si O Si O O Si O O O Si O O O Si O Si Si Si Si Si O O O O O O O O O Si Si Si Si O Si O Si Hf O O O Hf Hf O O O O O O Hf Hf O O O O O O O O O O O O O O O Hf Hf O O Hf Hf O O Hf Hf O O O Hf O O Hf Hf Hf O Hf O O O O O Hf O O Hf Hf O Hf O O O O Hf Hf O O Hf Hf Li O Li O Be O O Be O Be O O Be Be Be", "tags": "000100110111100000111011001101010000010101100100101111111100111110000000112212212121222121111221222222112111122221221122112121122211211112121112111111111111111", "positions_angstrom": [[3.497, 2.172, 6.485], [4.709, 10.22, 8.812], [0.591, 2.062, 8.847], [5.528, 0.712, 11.161], [2.102, 1.363, 6.495], [1.678, 7.81, 5.387], [0.743, 2.043, 10.455], [5.505, 4.312, 10.946], [9.574, 1.588, 8.503], [8.661, 0.599, 10.705], [6.881, 4.043, 9.95], [0.186, 5.55, 11.98], [8.022, 4.778, 10.808], [1.025, 2.388, 5.83], [9.637, 4.157, 6.578], [4.038, 8.484, 6.039], [7.383, 0.137, 8.454], [5.687, 0.768, 6.645], [4.499, 6.748, 11.063], [5.319, 5.701, 11.948], [0.054, 5.98, 10.394], [10.448, 8.305, 9.12], [4.613, 0.984, 9.788], [7.347, 2.562, 9.602], [1.365, 6.654, 7.768], [8.922, 6.267, 8.198], [8.347, 7.371, 10.453], [2.318, 7.621, 10.007], [2.509, 8.99, 6.145], [6.74, 6.407, 12.325], [2.26, 10.498, 5.62], [3.271, 1.113, 10.718], [4.19, 7.248, 8.416], [8.236, 1.189, 9.322], [9.948, 6.637, 5.852], [6.011, 10.142, 7.786], [7.526, 5.428, 6.158], [3.563, 6.602, 9.732], [5.747, 3.474, 6.56], [3.509, 10.003, 12.906], [4.978, 2.168, 7.099], [9.32, 6.182, 12.635], [10.522, 3.939, 12.106], [4.911, 2.234, 8.742], [9.001, 5.64, 6.707], [4.846, 5.433, 13.434], [5.216, 6.1, 6.52], [1.629, 1.094, 8.043], [0.374, 2.379, 11.973], [0.963, 3.523, 8.207], [5.318, 0.659, 15.668], [9.592, 6.975, 9.488], [4.161, 0.727, 12.104], [2.989, 3.031, 13.13], [8.132, 6.223, 11.561], [3.324, 5.052, 9.475], [2.91, 3.861, 14.487], [1.599, 2.126, 13.078], [6.573, 4.87, 8.613], [2.074, 9.091, 7.698], [9.925, 1.336, 12.819], [4.206, 1.956, 13.171], [8.379, 9.685, 15.514], [7.02, 8.523, 18.366], [7.327, 9.503, 14.235], [6.244, 4.941, 7.006], [4.938, 7.596, 7.048], [1.471, 7.997, 8.693], [6.199, 8.6, 7.32], [1.042, 6.544, 6.169], [1.518, 5.007, 5.885], [0.704, 3.779, 6.604], [0.592, 1.874, 17.088], [7.084, 6.587, 16.609], [6.241, 7.338, 20.601], [9.741, 4.815, 20.411], [6.159, 5.298, 17.936], [7.991, 6.222, 20.893], [7.986, 10.102, 22.347], [8.063, 6.059, 18.752], [6.241, 4.813, 20.409], [9.944, 10.698, 17.217], [2.74, 7.337, 20.603], [8.15, 9.766, 12.927], [4.49, 6.223, 20.893], [0.989, 0.975, 20.879], [7.994, 7.663, 22.413], [4.83, 3.676, 18.2], [9.74, 2.094, 20.593], [1.374, 0.807, 18.712], [7.788, 1.123, 18.778], [5.252, 5.158, 16.081], [4.249, 8.76, 18.602], [4.488, 10.102, 22.351], [4.49, 7.662, 22.416], [1.92, 8.763, 17.05], [6.238, 10.066, 20.398], [4.489, 4.849, 22.362], [9.741, 7.34, 20.591], [4.488, 2.407, 22.408], [9.741, 10.069, 20.396], [6.241, 8.812, 21.984], [3.69, 3.9, 16.317], [4.472, 1.051, 18.762], [2.74, 10.063, 20.397], [6.408, 6.135, 14.723], [9.924, 5.314, 18.269], [10.13, 2.469, 15.269], [7.364, 3.611, 17.31], [0.989, 6.223, 20.892], [9.741, 8.81, 21.978], [0.991, 4.849, 22.364], [0.99, 2.406, 22.41], [2.416, 2.633, 17.191], [2.74, 8.812, 21.984], [2.739, 2.09, 20.592], [9.3, 8.116, 17.379], [6.116, 2.099, 18.041], [9.74, 3.556, 21.991], [6.24, 3.555, 21.989], [1.108, 10.882, 15.21], [2.652, 9.456, 14.596], [7.989, 4.848, 22.366], [7.67, 4.644, 14.437], [2.738, 4.813, 20.408], [4.568, 6.261, 18.767], [1.061, 6.324, 18.776], [4.488, 0.974, 20.877], [0.985, 7.662, 22.413], [6.24, 2.09, 20.595], [8.778, 3.876, 15.804], [2.826, 7.042, 18.048], [7.99, 2.407, 22.412], [3.028, 10.297, 18.171], [10.087, 3.375, 17.859], [1.394, 6.133, 12.847], [5.119, 2.227, 16.021], [0.989, 10.101, 22.35], [-0.057, 9.101, 16.085], [7.99, 0.976, 20.878], [6.351, 10.844, 16.902], [2.739, 5.626, 16.779], [8.088, 10.011, 17.604], [2.74, 3.556, 21.987], [3.073, 3.266, 19.038], [2.956, 7.563, 14.381], [3.08, 5.707, 13.858], [6.58, 8.094, 14.384], [8.839, 0.335, 12.145], [9.726, 5.466, 16.329], [6.107, 10.66, 14.366], [7.918, 7.365, 17.68], [3.037, 3.887, 11.801], [5.75, 8.848, 19.146], [0.708, 8.489, 14.334], [3.907, 10.371, 15.998], [3.775, 4.138, 10.538], [0.32, 1.442, 14.248], [1.528, 7.295, 13.81]]}, "run_times": ["melt and quench of 2 cells with the learned potential PET-MAD, 64 runs (159 atoms): 2,230 to 5,603 s each on 4 vCPUs (AMD EPYC, Intel Xeon).", "r²SCAN relaxation, 128 runs (159 atoms): 107 to 1,411 s each on 16 vCPUs (AMD EPYC, Intel Xeon).", "HSE06 single point, 4 runs (159 atoms): 487 to 757 s each on 16 vCPUs (AMD EPYC, Intel Xeon)."]}